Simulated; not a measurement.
{"formula": "Li8NpS6", "space_group": "R-3", "property": "magnetic ground state among collinear orders", "method": {"name": "r²SCAN", "program": "dft", "known_error": "On compounds of Ce, Yb and the actinides in our tests, it told rightly whether a magnet has a net moment or is an antiferromagnet in 29 of 41, and gave moments to 30 of 43 that have no magnetic order."}, "notes": ["The moments are spins alone, and a site's is that within a sphere whose radius is about 0.4 of its atom's shortest bond.", "The values with spin–orbit coupling rest on a further run, with no atom moved and the spins started along c. All the others leave it out. A small change in an actinide's spin doesn't show that the coupling matters little.", "A partly filled 5f shell has several states in r²SCAN, and a calculation can end in one that is up to 0.1 eV per atom above the lowest, with another gap and another ranking of the magnetic orders.", "The moments on neptunium are the spins alone, without the orbital moment, which opposes the spin and is usually as large or larger. The real moments on neptunium, and their order, may be quite different, or they may vanish.", "r²SCAN puts the filled 5f levels of neptunium too high and the empty ones too low, so the real gap may be much wider than r²SCAN's."], "caution": "Some of these results are doubtful; see the notes after them.", "structure": {"cell": {"a": 6.837, "c": 19.242}, "sites": [["Li", "6c", 0, 0, 0.3384], ["Li", "18f", 0.0095, 0.3536, 0.877], ["Np", "3a", 0, 0, 0], ["S", "18f", 0.008, 0.3477, 0.748]], "relaxed_in": "r²SCAN", "starting_structure": "a guess, made by putting other elements into a known structure and scaling its cell"}, "values": {"magnetic_order": "ferromagnetic", "kind_of_order_is_decided_in_this_method": false, "net_moment_μB_per_formula_unit": 3.0, "magnetisation_T": 0.13, "site_moments_μB": {"Np": 2.93}, "with_spin_orbit": {"sizes_of_spin_moments_μB": {"Np": 2.78}, "net_spin_moment_μB_per_formula_unit": 2.87}, "without_it_on_the_same_k_points": {"sizes_of_spin_moments_μB": {"Np": 2.93}, "net_spin_moment_μB_per_formula_unit": 3.0}, "list_of_orders": [{"order": "spins opposed in 2/3 of the Np–Np pairs at 6.84 Å and 1/3 at 7.53 Å", "energy_meV_per_magnetic_atom": -0.1}, {"order": "spins opposed in 2/3 of the Np–Np pairs at 6.84 Å and 2/3 at 7.53 Å", "energy_meV_per_magnetic_atom": 0.0}, {"order": "parallel spins", "energy_meV_per_magnetic_atom": 0}, {"order": "spins opposed in none of the Np–Np pairs at 6.84 Å and all at 7.53 Å", "energy_meV_per_magnetic_atom": 0.4}]}, "ground_state": {"method": "r²SCAN", "program": "dft", "energy_above_hull_meV_per_atom": 0}, "notes_on_the_results": {"notes": ["By their coarse meshes of k-points, the list's energies can be several meV off.", "The lowest orders that were compared lie within 1 meV per magnetic atom of each other, so in this method the crystal would order only below about 10 K, if at all, unless other pairs of spins couple more strongly.", "The magnetic order is undecided, since the lowest states are too close to rank with confidence. One of them has opposed spins and no net moment, and the values are for another.", "No state is clearly lower than this one, of those found from five collinear starts. The list's distances and energies, per Np, are from rougher runs with fewer k-points, on the structure relaxed from parallel spins. With the full k-points, and relaxed only where that promised a gain, the best other state lies 0.1 meV per Np lower. That is so slight that parallel spins are shown by convention. The gap depends on the order: in r²SCAN and on the same k-points, another state, with opposed spins and no net moment, has a gap that is 0.10 eV wider. In the rougher runs, an opposed order at +0.4 meV per Np has a gap in r²SCAN that is 0.16 eV wider than parallel spins'. The list leaves out the state without moments, which lies at +2333."]}}